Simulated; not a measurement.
{"formula": "MnScInBr6", "space_group": "P312", "property": "band gap and magnetic moments under pressure", "method": {"name": "r²SCAN+U+rVV10 (U = 1.7 eV on Mn), from cells of slightly less and more volume with the shape and atoms relaxed, at 0 K", "program": "dft", "known_error": "In our tests of r²SCAN on nine mostly stiff crystals without moments, the gap's dE/d ln V was on average 1.0 eV from the measured one and its dE/dP 7 meV per GPa, though a soft crystal's error per GPa can be many times that, and those tests say nothing of a magnet's slopes."}, "notes": ["The remaining notes are on the crystal's structure and ground state.", "In our tests on five chlorides and bromides, the gap in r²SCAN with a U was up to 1.5 eV too narrow.", "r²SCAN+U+rVV10 can choose the wrong magnetic order, or give one to a crystal that really has none."], "values": {"gap_slope_with_pressure_meV_per_GPa": -305, "gap_slope_with_log_volume_eV": 5.32, "least_direct_gap_slope_with_log_volume_eV": 5.55, "log_moment_slope_with_log_volume": 0.02, "hydrostatic_bulk_modulus_GPa": 17.5}, "structure": {"cell": {"a": 6.907, "c": 6.94}, "sites": [["Mn", "1a", 0, 0, 0], ["Sc", "1c", "1/3", "2/3", 0], ["In", "1f", "2/3", "1/3", 0.5], ["Br", "6l", 0.0411, 0.3371, 0.2225]], "relaxed_in": "r²SCAN+U+rVV10 (U = 1.7 eV on Mn)", "starting_structure": "a calculated one from the Alexandria database"}, "ground_state": {"method": "r²SCAN+U+rVV10", "program": "dft", "energy_above_hull_meV_per_atom": 32, "band_gap_eV": 2.21, "magnetic_order": "antiferromagnetic"}, "notes_on_the_results": {"notes": ["With 2% less and more volume (steps of 0.02 in ln V), and the shape and atoms relaxed, in the same magnetic order, the pressure changes by +0.37 and −0.33 GPa, which is a bulk modulus of 17.5 GPa. Each 1% of volume changes a by 0.07% and c by 0.87%.", "The r²SCAN+U+rVV10 gap changes by −103 meV when squeezed and by +110 meV when stretched, so dE/d ln V is 5.32 eV and dE/dP is −304.9 meV per GPa.", "The least direct gap changes by −108 meV when squeezed and by +114 meV when stretched, so its dE/d ln V is 5.55 eV and its dE/dP is −318.2 meV per GPa.", "The integral of the spin density's size, which is 0.56 μB per atom, changes by −0.03% when squeezed and by +0.03% when stretched, so d ln m/d ln V is 0.02."]}, "run_times": {"this_property": ["r²SCAN+U+rVV10 relaxation in a fixed cell, 5 runs (18 atoms, 75 k-points, spin-polarised): from 13 s (1 step) to 37 s (4 steps) on 16 vCPUs (Intel Xeon), summing to 1.9 min.", "r²SCAN+U+rVV10 single point with band energies, 3 runs (18 atoms, 75 k-points, spin-polarised): from 20 s (bands at 19 k-points) to 25 s (bands at 18 k-points) on 16 vCPUs (Intel Xeon), summing to 68 s.", "Together these used 49 vCPU-minutes."]}}